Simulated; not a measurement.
{"formula": "WCo5Al4", "space_group": "P4/mmm", "property": "magnetic ordering temperature, exchange couplings and magnons", "method": {"name": "r²SCAN linear response, with a classical Monte Carlo", "program": "The DFT code and UppASD 6.0.2"}, "notes": ["The spins are turned slightly, with all the electrons free to relax, and the energy is mapped on E = −Σ J e·e over pairs of unit vectors, so a positive J favours parallel spins.", "The model leaves out anisotropy, which can hold a collinear order against a small gain.", "The Curie–Weiss temperature is much rougher than an ordering temperature, and can have the wrong sign where couplings compete.", "A coupling's neighbours are the number of such pairs that an atom of its first site has, on average.", "An element's sites are numbered as they come in the structure.", "The values leave out spin–orbit coupling.", "The remaining notes are on the crystal's structure and ground state.", "r²SCAN puts the magnetic metals Cr, Fe and Co too low in energy beside many of their compounds, so one that has been made can seem unstable, most of all where that element is among its competing phases.", "r²SCAN can give a metal moments that are too large, or that the real one lacks, and can choose the wrong order."], "caution": "Some of these results are doubtful; see the notes after them.", "values": {"neel_temperature_K": null, "mean_field_temperature_K": null, "curie_weiss_temperature_K": -393, "model_keeps_the_order": false, "magnon_bandwidth_meV": null, "mean_spins_with_what_they_induce_μB": {"Co1": 0.39, "Co2": 1.2, "Co3": 0.39}, "chief_couplings": [{"pair": "Co1–Co1", "distance_Å": 2.8, "neighbours": 4, "spins": "opposed", "J_meV": 0.5}, {"pair": "Co2–Co2", "distance_Å": 2.8, "neighbours": 4, "spins": "opposed", "J_meV": -24.4}, {"pair": "Co2–Co2", "distance_Å": 3.41, "neighbours": 1, "spins": "opposed", "J_meV": -23.8}, {"pair": "Co2–Co2", "distance_Å": 3.95, "neighbours": 4, "spins": "parallel", "J_meV": -4.6}, {"pair": "Co3–Co3", "distance_Å": 2.8, "neighbours": 4, "spins": "opposed", "J_meV": 0.5}, {"pair": "Co1–Co3", "distance_Å": 2.89, "neighbours": 2, "spins": "parallel", "J_meV": -3.5}, {"pair": "Co1–Co3", "distance_Å": 4.02, "neighbours": 8, "spins": "opposed", "J_meV": -7.6}, {"pair": "Co2–Co3", "distance_Å": 2.95, "neighbours": 1, "spins": "parallel", "J_meV": 10.6}, {"pair": "Co2–Co3", "distance_Å": 4.07, "neighbours": 4, "spins": "opposed", "J_meV": -5.5}, {"pair": "Co1–Co2", "distance_Å": 5.84, "neighbours": 2, "spins": "parallel", "J_meV": 8.9}]}, "structure": {"cell": {"a": 2.795, "c": 15.094}, "sites": [["W", "1a", 0, 0, 0], ["Co", "1d", 0.5, 0.5, 0.5], ["Co", "2h", 0.5, 0.5, 0.113], ["Co", "2h", 0.5, 0.5, 0.3087], ["Al", "2g", 0, 0, 0.2131], ["Al", "2g", 0, 0, 0.4043]], "relaxed_in": "r²SCAN", "starting_structure": "a calculated one from the Alexandria database"}, "ground_state": {"method": "r²SCAN", "program": "dft", "energy_above_hull_meV_per_atom": 29, "magnetic_order": "antiferromagnetic"}, "notes_on_the_results": {"notes": ["In this calculation it is a metal.", "All of one atom's couplings add up to: Co1 +58.4, Co2 +144, Co3 +60.1 meV. In such a sum each counts as positive where it favours this order. The model fades them out between 12 and 24 Å, and each sum is of the faded ones, though the chief couplings are given whole. In the model, parallel spins lie 84 meV per spin above this order, with the structure held.", "Cooled in UppASD, the model ends in a spiral or canted state, 6.6 meV per spin below this order. That gain is 12.4% of the cooled state's energy. In that state the Co2–Co3 pairs at 4.07 Å that are opposed in this order have a mean cosine of −0.62, and the Co1–Co3 pairs at 6.29 Å that are parallel in this order have a mean cosine of −0.64.", "In a classical Monte Carlo (UppASD) the cooled state orders at 278 K, against 443 K in mean field. Since that state isn't the collinear order that was calculated, neither of its temperatures is given as a value. Couplings from small turns may not hold so far from the calculated order, so they suggest only that turning some spins would lower it. In one direction its order has next to no stiffness, since its layers or chains are hardly coupled or since couplings cancel, and a lone layer or chain of such spins never quite orders. So the Monte Carlo's figure is only an estimate: the temperature at which the order spreads across the finite sample that was simulated, or across one of its layers. Whether and where the real crystal orders would depend on its anisotropy and on quantum fluctuations, which are left out.", "The response is on a k-mesh of 392 points, with a smearing of 0.1 eV.", "A metal's distant couplings converge slowly. In our test on 142 metals of up to 16 atoms, by the force theorem, a k-mesh 1.5 times as fine, with the couplings faded out by 36 Å, changed the mean-field temperature by a median 1%. It changed those stiffnesses and magnon speeds that we would give as values by a median 3%, and one in ten by over 14%, and it reversed the order's stability against small turns in 9 of the metals."]}, "run_times": {"this_property": ["r²SCAN single point (20 atoms, 81 k-points, spin-polarised, light settings): 22 s on 4 vCPUs (AMD EPYC).", "r²SCAN single point with exchange couplings (20 atoms, 392 k-points, spin-polarised): 9.2 min on 16 vCPUs (Intel Xeon).", "UppASD, classical Heisenberg Monte Carlo temperature scan with the model's ground state (10 spins and 12,234 couplings per cell, supercells of some thousands of spins): 16 min on 4 vCPUs (AMD EPYC).", "Together these used 3.5 vCPU-hours."]}}